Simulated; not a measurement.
{"formula": "NbW3", "space_group": "P4/mmm", "property": "Bader charges", "method": {"name": "r²SCAN, with Bader's analysis of the density", "program": "our DFT code", "known_error": "In our tests on over 100 crystals, our DFT code's and VASP's mean charges of an element differed by 0.01 e in the median, and by about 0.3 e at most, in perchlorates, where our DFT code's match a calculation with all the electrons."}, "notes": ["Sites are numbered by element in the order of the structure's list, and are given only where an element's atoms differ by 0.05 e or more.", "A Bader charge is not an oxidation state: in a salt it's usually smaller, and in an alloy it also counts how the atoms share the space.", "Our own script averages the atoms' charges, and gives any maximum of the density on a bond between two like atoms of a non-metal or metalloid to those atoms.", "Electrons between the atoms, as in an electride, count as an atom's unless the density has a maximum there.", "The values leave out spin–orbit coupling."], "structure": {"cell": {"a": 4.52, "c": 3.195}, "sites": [["Nb", "1a", 0, 0, 0], ["W", "1c", 0.5, 0.5, 0], ["W", "2e", 0, 0.5, 0.5]], "relaxed_in": "r²SCAN", "starting_structure": "a calculated one from the Alexandria database"}, "values": {"mean_charges_e": {"Nb": 0.8, "W": -0.27}, "charges_of_unlike_sites_e": {"W1": -0.16, "W2": -0.32}, "mean_basin_volumes_Å3": {"Nb": 13.5, "W": 17.3}}, "ground_state": {"method": "r²SCAN", "program": "our DFT code", "energy_above_hull_meV_per_atom": 10, "magnetic_order": "none"}, "notes_on_the_results": {"notes": ["The remaining notes are on the crystal's structure and ground state.", "The crystal lies 10 meV per atom above another structure of this formula, one built by analogy with a form of TaW₃, in space group Fm-3m."]}, "run_times": {"this_property": ["Our DFT code, r²SCAN single point with Bader charges (4 atoms, 3,146 k-points): 56 s on 4 vCPUs (Intel Xeon)."]}}